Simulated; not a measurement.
{"material": "amorphous Zr₀.₈Nb₀.₂O₂.₁ on 4H-SiC", "family": "amorphous insulators on GaN and silicon carbide", "design": {"channel": "4H-SiC", "host": "Zr", "guest": "Nb", "share": 0.2, "nitrogen": 0}, "what": "one cell of amorphous Zr₀.₈Nb₀.₂O₂.₁", "formula": "Nb6Zr24O63", "method": "Quenched from the melt with the learned potential PET-MAD, which also gave the vibrations, and relaxed with its cell in r²SCAN (our DFT code). The gap with vibrations is from one snapshot, so its difference from the gap at rest is noisy. A gap is at Γ. It passes over one filled level for every 20 anions, and up to as many empty ones that are spread over fewer than ten atoms. The optical permittivity is from r²SCAN in VASP.", "check_against_measurements": {"summary": "Barriers for holes were compared with 18 photoemission values from three groups, mostly of simple oxides on GaN. A change of insulator within one group's values was 0.63 eV off, against 1.03 eV for predicting no change, but among the metal oxides alone it was hardly better than predicting no change. Barriers for electrons failed the same check (1.6 eV off, no better than no change), and oxynitrides, the interface's own dipole and the other properties are unchecked.", "properties": {"barrier for holes": {"bar": "missed, with an error in a change of 0.63 eV, where 0.5 was allowed and predicting no change gives 1.03", "least_change_taken_as_resolved": "0.65 eV"}}, "failed": {"barrier for electrons": "an error in a change of 1.63 eV, against a bar of 0.50 and 1.60 for predicting no change"}}, "known_limit": "Against 12 measured cases on GaN and SiC, ten of this method's conduction edges were within about 0.8 eV, as often high as low. MgO's was about 3 eV too low, and that of an oxide of Al and Ti 1.5 eV too high. So a change in the barrier for electrons between insulators was no better than predicting none.", "caveats": ["By our own rule, a cell is partly crystallised if its cations' strongest Bragg peak is over half a perfect crystal's. Glassy ones have 0.15 to 0.4 of it, and some lie between.", "The hybrid's gaps of these glasses can miss those of real films by about 2 eV either way. Silica's is 9.9 eV against a measured 8.9 (Afanas'ev and Stesmans, 2000), and MgO's barriers on GaN are 2.3 eV for holes and 0.1 for electrons, against a measured 1.2 and 2.8 (Supardan and colleagues, 2019)."], "quench_ps": 14.1, "partly_crystallised": false, "density_g_cm3": 5.259, "optical_permittivity_zz": 4.691, "gap_ev": {"r2scan": 3.915, "hse06": 4.979, "dielectric_dependent_pbe0": 5.411, "dielectric_dependent_pbe0_with_vibrations": 5.133}, "cations": {"Nb": {"anions_around": 5.667, "median_bond_angstrom": 1.942}, "Zr": {"anions_around": 6.917, "median_bond_angstrom": 2.139}}, "largest_force_left_ev_angstrom": 0.017, "structure_from_learned_potential": {"lattice_angstrom": [[10.599, 0.0, 0.0], [0.0, 10.599, 0.0], [0.0, 0.0, 10.599]], "sites_fractional": [["Zr", 0.0457, 0.7657, 0.6983], ["Zr", 0.7652, 0.385, 0.9566], ["O", 0.2427, 0.8482, 0.1797], ["Nb", 0.4378, 0.7285, 0.4253], ["O", 0.5553, 0.2821, 0.4754], ["O", 0.999, 0.4194, 0.6009], ["O", 0.4244, 0.2389, 0.9994], ["Zr", 0.4326, 0.4019, 0.8672], ["O", 0.725, 0.7269, 0.2763], ["O", 0.991, 0.0717, 0.079], ["O", 0.0316, 0.9033, 0.5742], ["O", 0.7862, 0.9292, 0.0818], ["Zr", 0.3761, 0.2627, 0.5409], ["O", 0.9712, 0.6595, 0.3891], ["O", 0.6098, 0.3093, 0.8548], ["O", 0.2169, 0.8734, 0.7229], ["O", 0.9968, 0.4135, 0.3438], ["O", 0.4974, 0.4282, 0.2373], ["O", 0.9792, 0.7402, 0.1431], ["O", 0.5889, 0.4834, 0.0074], ["Nb", 0.8543, 0.49, 0.6891], ["O", 0.7957, 0.1815, 0.5288], ["Zr", 0.1091, 0.2765, 0.6794], ["O", 0.9901, 0.498, 0.8476], ["Zr", 0.6287, 0.5671, 0.179], ["O", 0.4823, 0.9311, 0.3082], ["Zr", 0.077, 0.807, 0.2925], ["O", 0.2103, 0.1514, 0.1678], ["O", 0.5402, 0.0008, 0.057], ["O", 0.2418, 0.3677, 0.2768], ["Nb", 0.3775, 0.327, 0.1721], ["Zr", 0.3043, 0.0177, 0.264], ["Zr", 0.9297, 0.5604, 0.2183], ["Zr", 0.801, 0.7568, 0.4547], ["O", 0.1322, 0.294, 0.0091], ["O", 0.76, 0.4898, 0.3007], ["Zr", 0.067, 0.291, 0.2016], ["O", 0.1434, 0.9789, 0.367], ["O", 0.0732, 0.4827, 0.1181], ["Zr", 0.8152, 0.1154, 0.1614], ["Zr", 0.6201, 0.8699, 0.1834], ["Zr", 0.5742, 0.1101, 0.3811], ["O", 0.8765, 0.6649, 0.6252], ["O", 0.7404, 0.5504, 0.8226], ["O", 0.6443, 0.7262, 0.0497], ["Zr", 0.2973, 0.6706, 0.1155], ["O", 0.708, 0.1939, 0.025], ["O", 0.8137, 0.564, 0.0651], ["O", 0.462, 0.5581, 0.7857], ["O", 0.7813, 0.9153, 0.5645], ["O", 0.4449, 0.1728, 0.2441], ["Zr", 0.1545, 0.5304, 0.4571], ["Zr", 0.6559, 0.2453, 0.664], ["O", 0.7116, 0.0049, 0.2954], ["O", 0.0579, 0.1477, 0.8168], ["O", 0.2237, 0.3695, 0.5384], ["O", 0.4705, 0.6886, 0.2366], ["O", 0.2494, 0.9967, 0.9627], ["O", 0.9382, 0.1721, 0.3166], ["Nb", 0.558, 0.1276, 0.9381], ["O", 0.1432, 0.6355, 0.6053], ["Zr", 0.9192, 0.0396, 0.4752], ["Zr", 0.8146, 0.3282, 0.3958], ["O", 0.9792, 0.8001, 0.8685], ["O", 0.3281, 0.4699, 0.0427], ["O", 0.2312, 0.3901, 0.8109], ["O", 0.6886, 0.0917, 0.7908], ["O", 0.3447, 0.0967, 0.4429], ["O", 0.4673, 0.0263, 0.8146], ["O", 0.322, 0.843, 0.4859], ["O", 0.3615, 0.581, 0.465], ["O", 0.4973, 0.8014, 0.7431], ["Zr", 0.8442, 0.7736, 0.992], ["Nb", 0.1354, 0.4798, 0.9417], ["Nb", 0.122, 0.1154, 0.975], ["O", 0.5702, 0.0686, 0.5741], ["O", 0.8889, 0.3143, 0.1115], ["O", 0.4129, 0.748, 0.9793], ["O", 0.1904, 0.6415, 0.2921], ["O", 0.829, 0.3242, 0.7797], ["O", 0.0623, 0.1419, 0.5494], ["O", 0.4639, 0.3012, 0.698], ["Zr", 0.2114, 0.9971, 0.5627], ["Zr", 0.5844, 0.6727, 0.8684], ["O", 0.2672, 0.1531, 0.6649], ["Zr", 0.3528, 0.8793, 0.8522], ["O", 0.7421, 0.4218, 0.569], ["Zr", 0.6345, 0.9316, 0.6979], ["O", 0.1853, 0.6491, 0.9578], ["O", 0.5993, 0.7422, 0.498], ["O", 0.722, 0.8127, 0.8328], ["O", 0.9103, 0.8881, 0.3559], ["O", 0.7012, 0.2341, 0.2828]]}, "structure_after_r2scan": {"lattice_angstrom": [[10.756, -0.036, 0.031], [-0.036, 10.492, 0.001], [0.031, 0.001, 10.505]], "sites_fractional": [["Zr", 0.0499, 0.7497, 0.7029], ["Zr", 0.7679, 0.3844, 0.9658], ["O", 0.2466, 0.8492, 0.1785], ["Nb", 0.4406, 0.737, 0.4266], ["O", 0.5371, 0.2846, 0.489], ["O", 0.9729, 0.39, 0.5851], ["O", 0.4377, 0.2429, 0.0017], ["Zr", 0.436, 0.4003, 0.8681], ["O", 0.7141, 0.7294, 0.284], ["O", 0.9972, 0.0885, 0.0963], ["O", 0.0254, 0.8895, 0.5723], ["O", 0.7895, 0.9378, 0.0812], ["Zr", 0.3615, 0.2516, 0.5589], ["O", 0.9703, 0.6623, 0.3801], ["O", 0.6262, 0.3154, 0.8451], ["O", 0.2139, 0.8597, 0.7187], ["O", 0.0091, 0.4158, 0.3372], ["O", 0.4981, 0.4304, 0.2367], ["O", 0.9752, 0.7408, 0.1348], ["O", 0.5827, 0.4919, 0.0072], ["Nb", 0.8593, 0.4919, 0.6996], ["O", 0.783, 0.1757, 0.5281], ["Zr", 0.0909, 0.2699, 0.6835], ["O", 0.0243, 0.5551, 0.8095], ["Zr", 0.6341, 0.568, 0.1852], ["O", 0.4821, 0.9335, 0.3106], ["Zr", 0.0732, 0.8082, 0.2854], ["O", 0.2206, 0.1558, 0.1632], ["O", 0.5463, 0.0066, 0.0579], ["O", 0.2415, 0.3725, 0.2727], ["Nb", 0.379, 0.3271, 0.1727], ["Zr", 0.3044, 0.0189, 0.2683], ["Zr", 0.935, 0.5569, 0.2139], ["Zr", 0.8037, 0.7529, 0.453], ["O", 0.1333, 0.2928, 0.9938], ["O", 0.7701, 0.4949, 0.3156], ["Zr", 0.0694, 0.2873, 0.1928], ["O", 0.1387, 0.9779, 0.3631], ["O", 0.0697, 0.4833, 0.0971], ["Zr", 0.8155, 0.1249, 0.1688], ["Zr", 0.6202, 0.8757, 0.1825], ["Zr", 0.5772, 0.1202, 0.3814], ["O", 0.8773, 0.6585, 0.621], ["O", 0.7486, 0.5514, 0.8292], ["O", 0.6518, 0.7288, 0.0536], ["Zr", 0.3068, 0.6719, 0.1194], ["O", 0.7092, 0.1968, 0.027], ["O", 0.8076, 0.5574, 0.0726], ["O", 0.4831, 0.5453, 0.7718], ["O", 0.7785, 0.9107, 0.5637], ["O", 0.4446, 0.175, 0.2498], ["Zr", 0.1672, 0.523, 0.4414], ["Zr", 0.6406, 0.241, 0.6561], ["O", 0.7108, 0.0096, 0.2968], ["O", 0.0433, 0.1307, 0.8176], ["O", 0.2144, 0.3619, 0.5433], ["O", 0.4725, 0.6922, 0.2363], ["O", 0.2449, 0.9936, 0.9562], ["O", 0.9392, 0.1769, 0.3254], ["Nb", 0.563, 0.1269, 0.9303], ["O", 0.1405, 0.6282, 0.5851], ["Zr", 0.9105, 0.0342, 0.4772], ["Zr", 0.8333, 0.3358, 0.4132], ["O", 0.9734, 0.8163, 0.8645], ["O", 0.3265, 0.4712, 0.0382], ["O", 0.235, 0.3968, 0.8049], ["O", 0.6824, 0.0893, 0.7833], ["O", 0.328, 0.0987, 0.4478], ["O", 0.4673, 0.014, 0.821], ["O", 0.3171, 0.8447, 0.4798], ["O", 0.3635, 0.5841, 0.4541], ["O", 0.4883, 0.791, 0.7413], ["Zr", 0.8431, 0.7834, 0.9883], ["Nb", 0.1438, 0.4942, 0.9283], ["Nb", 0.1192, 0.1123, 0.9709], ["O", 0.5606, 0.0605, 0.5685], ["O", 0.8895, 0.3198, 0.121], ["O", 0.425, 0.7489, 0.9824], ["O", 0.1842, 0.6381, 0.2756], ["O", 0.8911, 0.3514, 0.824], ["O", 0.0501, 0.1344, 0.5563], ["O", 0.4538, 0.2666, 0.7221], ["Zr", 0.1972, 0.9885, 0.5636], ["Zr", 0.5831, 0.6699, 0.8722], ["O", 0.2481, 0.1423, 0.6756], ["Zr", 0.3475, 0.8682, 0.8522], ["O", 0.7377, 0.4119, 0.5925], ["Zr", 0.6235, 0.9203, 0.6895], ["O", 0.2027, 0.6627, 0.9508], ["O", 0.594, 0.754, 0.51], ["O", 0.7136, 0.8106, 0.8287], ["O", 0.9073, 0.8884, 0.3504], ["O", 0.7074, 0.2452, 0.2963]]}, "run_times": ["r²SCAN and HSE06 on the channel's crystal in our DFT code (8 atoms): 8 s on 16 vCPUs (Intel Xeon).", "melt, quench and vibrations of the glass with PET-MAD, 6 runs (93 atoms): 754 to 887 s each on 4 vCPUs (Intel Xeon).", "r²SCAN relaxation of the glass in our DFT code, 6 runs (93 atoms): 118 to 529 s each on 16 vCPUs (AMD EPYC, Intel Xeon).", "levels of the glass in our DFT code, once with HSE06 and twice with dielectric-dependent PBE0, 6 runs (93 atoms): 171 to 803 s each on 16 vCPUs (AMD EPYC, Intel Xeon).", "melt and quench of the insulator on the channel with PET-MAD, 10 runs (273 atoms): 544 to 1,616 s each on 16 vCPUs (AMD EPYC, Intel Xeon).", "r²SCAN relaxation of the stack in our DFT code, 10 runs (369 atoms): 188 to 646 s each on 16 vCPUs (AMD EPYC, Intel Xeon)."]}